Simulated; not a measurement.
{"formula": "CaGe4O9", "space_group": "C2", "property": "point defect", "of": {"defect": "O vacancy", "site": ["O", "4c", 0.2218, 0.6731, 0.4023]}, "method": {"name": "r²SCAN supercell at one k-point, searched from several starting structures in PBEsol, corrected for its size, and set against HSE06's band edges", "program": "VASP 6.6.1, with our DFT code for the band edges and the permittivity, and pydefect 0.10.1 for the correction", "known_error": "Seven anion vacancies' levels were 0.6 eV from measured ones on average; formation energies were 0.5 eV off for Schottky and Frenkel pairs, nearly all in halides, and a like calculation of neutral oxygen vacancies was 0.8 eV off."}, "notes": ["Charges from +2 to 0 were calculated, in a supercell of 70 atoms whose images lie 10.1 Å apart. There, at one mean-value k-point, away from Γ, VASP relaxed ten defect structures with PBEsol, and then, with r²SCAN, the best at each charge that the defect held. A relaxation stops, often at its first step in the second functional, once it is predicted to gain under 4 meV more in the first or 8 meV in the second, and that gain is counted. One that runs out of steps may have up to 50 meV left. The size correction (after Kumagai and Oba) uses a static permittivity of 11.2 to 12.0 by axis. Of three sites it is on the one that is lowest at a charge of +2, by 0.87 and 1.53 eV in PBEsol. Its other charges were started only there, and on another site its levels may differ. Of the five sites that O has, only three were calculated.", "The remaining notes are on the crystal's structure and ground state.", "The gap in r²SCAN is typically 20 to 30% too narrow, by our tests."], "caution": "Some of these results are doubtful; see the notes after them.", "values": {"host_band_gap_eV": 5.17, "stable_charges": [2, 0], "further_charges_may_be_stable": true, "transition_levels": [{"charges": "+2/0", "above_valence_band_eV": 3.04, "below_conduction_band_eV": 2.12}], "formation_energy_with_fermi_level_at_valence_band_top_eV": {"+2": -5.2, "+1": -1.56, "0": 0.89}, "formation_energy_with_fermi_level_in_mid_gap_eV": -0.03, "growth_for_these_energies": {"favours_the_defect": "most", "chemical_potentials_from_elements_at_0_K_eV": {"O": -2.73}, "in_equilibrium_with": ["the phases into which the crystal would decompose, in its place", "elemental Ge", "solid GeO₂ from the Materials Project"]}, "opposite_growth": {"chemical_potentials_from_elements_at_0_K_eV": {"O": -1.1}, "in_equilibrium_with": ["the phases into which the crystal would decompose, in its place", "O₂ gas at 1000 K and 1 bar"], "adds_to_formation_energy_eV": 1.63}}, "structure": {"cell": {"a": 7.208, "b": 11.119, "c": 4.715, "beta": 116.13}, "sites": [["Ca", "2a", 0, 0, 0], ["Ge", "2a", 0, 0.6865, 0], ["Ge", "2b", 0, 0.5105, 0.5], ["Ge", "4c", 0.2249, 0.286, 0.3173], ["O", "2a", 0, 0.2295, 0], ["O", "4c", 0.1051, 0.8168, 0.8467], ["O", "4c", 0.1441, 0.5718, 0.8755], ["O", "4c", 0.2017, 0.4211, 0.4918], ["O", "4c", 0.2218, 0.6731, 0.4023]], "relaxed_in": "r²SCAN", "starting_structure": "a calculated one from the Open Quantum Materials Database"}, "ground_state": {"method": "r²SCAN", "program": "our DFT code", "energy_above_hull_meV_per_atom": 27, "magnetic_order": "none"}, "notes_on_the_results": {"notes": ["Aligned by the mean electrostatic potential, HSE06's valence-band top lies 0.84 eV below r²SCAN's, and its conduction-band bottom 0.33 eV above r²SCAN's, whose gap is 4.00 eV with the supercell's settings. Unless it is said below, a deep level stays put while those edges move, so its depth changes by that edge's shift.", "The level (+2/0) takes more than one electron at once (negative U), and there the charge +1 lies 0.59 eV higher.", "At a charge of +2, one Ge atom nearby moves 1.4 Å away from the site, and then has 4 O at 1.73 to 1.88 Å. At a charge of 0, its 2 nearest Ge (at first 1.74 to 1.87 Å away) move by 0.1 to 0.3 Å inwards.", "These energies put the crystal 27 meV per atom above its competing phases of other formulas, which is within the functional's error, so it is taken as level with them, which narrows the chemical potentials' range or fixes them.", "No run was made at a negative charge, since the search stops where PBEsol shows no level of the defect's own for more electrons, so such a state isn't ruled out.", "O₂ is taken as no richer than at 1000 K and 1 bar, and all else is at 0 K. With the Fermi level less than 2.60 eV above the valence-band top its energy is below zero, so it would form until it had pushed the Fermi level back.", "Only the nearest neighbours are listed, so longer bonds may be left out. HSE06 often makes so wide a gap too narrow, by a few tenths of an eV or, in the widest, by over 2 eV, so levels may lie further from one edge or both than is given, and one just inside the true gap may be missed. The edges' error also passes into the formation energies of charged states, and of those with a shallow or localised carrier."]}, "run_times": {"this_property": ["Our DFT code, r²SCAN single point (14 atoms, 60 k-points): 13 s on 4 vCPUs (AMD EPYC).", "Our DFT code, HSE06 single point with band energies (14 atoms, 36 k-points, bands at 3 k-points): 48 s on 16 vCPUs (AMD EPYC).", "Our DFT code, r²SCAN single point with band energies (14 atoms, 105 k-points, bands at 4 k-points): 20 s on 4 vCPUs (AMD EPYC).", "Our DFT code, r²SCAN DFPT Γ-point phonons, permittivity and Born charges with their ground state (14 atoms, 60 k-points, further k-points of its own for the field's response): 36 s on 16 vCPUs (AMD EPYC).", "pydefect, finite-size charge corrections, 8 runs: 2 to 3 s each on 4 vCPUs (AMD EPYC), summing to 19 s.", "Its runs, timed or not, include those on the perfect crystal, and any on an element, but not those behind its hull of competing phases."]}}